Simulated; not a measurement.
{"material": "amorphous Al₈₀Si₂₀ oxide", "nominal_atomic_percent": {"Al": 30.77, "O": 61.54, "Si": 7.69}, "how_its_cells_were_made": "The learned potential PET-MAD-S 1.6 cooled 6 melts of about 98 atoms (starting temperature 3200 to 3900 K) at 70 to 85 K/ps, with its pressure corrected to DFT's, to 45% of their starting temperature, and then to 300 K in a few ps. VASP, in r²SCAN+rVV10 without spin, then relaxed each glass's atoms and volume at 0 K. Springs kept the hot anions from pairing. So fast a quench leaves more disorder than a real glass has, and the composition may really crystallise or unmix.", "cell": "Number 3 of 6. One cell's values scatter about the glass's.", "atoms_in_the_cell": {"Al": 30, "O": 61, "Si": 8}, "structure": {"method": "A learned potential's quench, last relaxed in r²SCAN+rVV10 by our DFT code.", "cubic_cell_side_angstrom": 10.344, "positions_angstrom": {"Al": [[4.91, 7.3, 6.53], [5.76, 2.54, 6.51], [5.27, 4.27, 9.58], [9.63, 5.17, 5.85], [2.27, 3.3, 9.68], [5.46, 8.77, 2.27], [0.66, 9.96, 0.95], [8.25, 8.24, 2.62], [8.89, 6.81, 10.31], [3.93, 0.63, 4.39], [1.9, 5.13, 3.5], [7.75, 8.05, 7.93], [7.89, 4.9, 7.97], [0.48, 7.94, 3.48], [6.5, 2.25, 3.97], [9.31, 3.8, 0.47], [3.18, 6.2, 9.0], [9.88, 2.78, 3.61], [6.52, 8.94, 5.12], [0.04, 8.39, 6.47], [4.24, 6.42, 1.63], [4.39, 3.75, 1.96], [8.79, 5.19, 2.78], [10.32, 2.99, 8.22], [0.12, 10.09, 8.55], [3.31, 8.07, 4.41], [1.34, 0.1, 5.46], [5.25, 8.4, 9.46], [5.3, 0.95, 1.6], [7.84, 9.78, 0.12]], "O": [[9.5, 4.24, 7.32], [2.58, 1.3, 6.01], [9.33, 6.99, 3.24], [2.87, 3.04, 1.08], [5.73, 2.62, 9.98], [0.27, 6.96, 10.07], [4.17, 7.66, 2.91], [8.15, 8.07, 0.91], [0.01, 1.18, 4.61], [4.6, 7.09, 8.37], [9.16, 9.77, 2.81], [7.95, 9.94, 5.24], [5.67, 2.54, 2.41], [6.2, 4.66, 8.19], [7.86, 1.13, 10.08], [0.26, 6.67, 6.15], [10.1, 1.33, 8.04], [7.9, 5.59, 6.11], [0.98, 5.67, 1.99], [1.7, 10.01, 9.8], [4.2, 9.65, 8.86], [6.66, 7.96, 6.61], [8.18, 1.73, 3.82], [0.12, 9.04, 4.84], [6.75, 8.3, 3.46], [4.22, 3.06, 7.0], [1.86, 7.01, 3.94], [5.36, 5.96, 5.47], [1.23, 3.32, 3.16], [5.44, 1.36, 5.15], [9.14, 3.37, 2.12], [6.91, 1.97, 7.65], [1.91, 6.02, 7.9], [4.78, 8.78, 5.35], [1.68, 3.3, 7.74], [9.28, 8.81, 7.72], [1.18, 9.58, 7.07], [3.11, 7.18, 6.03], [2.98, 1.7, 8.85], [2.58, 9.74, 4.39], [8.2, 6.51, 8.72], [8.7, 5.41, 0.96], [3.53, 4.5, 9.31], [1.79, 4.84, 5.32], [6.5, 3.57, 5.2], [0.49, 3.47, 9.94], [5.14, 4.98, 0.89], [6.9, 8.94, 9.14], [3.82, 0.61, 0.75], [1.04, 8.37, 1.78], [2.8, 6.72, 0.38], [5.2, 7.75, 0.75], [6.45, 10.01, 1.25], [7.16, 5.33, 3.48], [1.09, 1.06, 1.83], [4.94, 10.3, 3.07], [3.31, 1.92, 3.32], [9.58, 4.41, 4.31], [8.25, 3.53, 9.36], [9.67, 9.79, 10.18], [3.57, 5.05, 2.81]], "Si": [[1.9, 6.11, 6.3], [2.85, 2.32, 7.23], [1.26, 6.88, 0.96], [7.14, 2.23, 9.22], [3.23, 0.25, 9.66], [8.97, 0.29, 4.21], [6.69, 5.23, 5.02], [2.1, 2.2, 2.32]]}}, "density": {"method": "The volume that VASP's r²SCAN+rVV10 gave after the learned potential's quench.", "known_error": "It was 4% from the measured density (root mean square) in 45 oxide glasses and dense films.", "g_per_cm3": 3.02}, "thermal_conductivity": {"method": "Calculated by the harmonic theory of Allen and Feldman, in r²SCAN+rVV10 without spin, by our plane-wave PAW DFT code. That relaxed the cell's atoms again at its volume, to 0.003 eV/Å, and found its force constants by perturbation theory, at 500 eV and Γ. They were interpolated to 4×4×4 wavevectors, with the long-ranged forces of the Born charges. A mode's diffusivity sums its couplings to the others by the heat flux, and we gave that sum's delta function a Gaussian's standard deviation of 1.6 meV, which is four spacings of the lower half of the modes. The modes have Bose–Einstein statistics, and the structure is frozen at every temperature. Anharmonicity, the long free paths of sound waves, any electrons' heat and a film's interfaces are left out.", "known_error": "It usually reads low, and it failed its check on films. For about 55 bulk oxide glasses at room temperature, it gave a median 0.8 of the measured value, and 0.65 to 1.1 for eight in ten. About a quarter of those were measured as diffusivities, which we multiplied by our own heat capacities. For 19 oxide and nitride films the median was 0.8 too, but that range was 0.5 to 1.6, and it predicted the changes between one laboratory's films no better than assuming none. In–Zn and In–Ga–Zn oxides read 0.45 to 0.75, and no oxide of Hf or Zr could be checked. Other temperatures are nearly unchecked, and the cold values can be much lower still, as Si₃N₄'s was at 100 K.", "at_300_k_w_per_m_k": 1.36, "along_x_y_and_z_at_300_k_w_per_m_k": [1.42, 1.34, 1.33], "by_temperature_w_per_m_k": {"100 K": 0.543, "150 K": 0.841, "200 K": 1.07, "250 K": 1.24, "300 K": 1.36, "400 K": 1.53, "500 K": 1.62, "600 K": 1.68}}, "dielectric_response": {"method": "Perturbation theory in r²SCAN+rVV10 by our DFT code, on a shifted 2×2×2 mesh, with the ions' part from the harmonic modes at Γ. One soft mode can dominate that part in a cell.", "known_error": "These weren't themselves checked against measurements. In 356 oxide cells both constants were a median 2% above those of a method in VASP, whose static constant erred by about 25% against measured oxides. That one was 1.6 to 1.8 times too high for five of nine films with much La or Zr, and only 0.4 to 0.6 of the four highest measured constants, those of Nb₂O₅, SrTa₂O₆, LaLuO₃ and a bismuth borate.", "electronic_dielectric_constant": 2.7, "static_dielectric_constant": 7.32, "mean_born_charges_e": {"Al": 2.78, "O": -1.78, "Si": 3.15}}, "run_times": ["r²SCAN+rVV10 relaxation, perturbation theory with a field and Allen–Feldman sums in our DFT code (99 atoms): 373 s on 16 vCPUs (AMD EPYC)."]}